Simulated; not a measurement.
{"formula": "Ba3Ag4Bi4", "space_group": "Immm", "property": "plasma frequency and Fermi velocity", "method": {"name": "r²SCAN+rVV10", "program": "The DFT code and BoltzTraP2 26.3.1", "known_error": "In our tests on 28 metals, its plasma frequencies missed the measured ones by 13% in the median and were mostly too high, most of all in the magnets Fe and FeSn, at 1.7 and 2.6 times the measured."}, "notes": ["BoltzTraP2 interpolated the bands from 766 irreducible k-points. The sums over the Fermi surface are at 300 K, without spin–orbit coupling. The plasma frequency is Drude's, unscreened. All electrons are taken to have one mean free path λ, which isn't calculated. Correlations that make electrons heavier are left out."], "values": {"plasma_frequency_eV": 2.07, "rms_fermi_velocity_1e5_m_per_s": 5.61, "resistivity_times_mean_free_path_1e-16_ohm_m2": 67.8, "lowest_plasma_frequency_eV": 0.66, "highest_plasma_frequency_eV": 2.66, "resistivity_times_mean_free_path_along_best_axis_1e-16_ohm_m2": 44.3, "resistivity_times_mean_free_path_along_worst_axis_1e-16_ohm_m2": 430}, "structure": {"cell": {"a": 5.152, "b": 7.645, "c": 16.569}, "sites": [["Ba", "2a", 0, 0, 0], ["Ba", "4j", 0.5, 0, 0.3668], ["Ag", "8l", 0, 0.315, 0.3317], ["Bi", "4h", 0, 0.1976, 0.5], ["Bi", "4i", 0, 0, 0.218]], "relaxed_in": "r²SCAN+rVV10", "starting_structure": "a calculated one, made by putting other elements into a structure from the Materials Project or the Crystallography Open Database and relaxing it with the learned potential PET-OMat"}, "ground_state": {"method": "r²SCAN+rVV10", "program": "dft", "energy_above_hull_meV_per_atom": 17, "magnetic_order": "none"}, "notes_on_the_results": {"notes": ["The plasma frequency is 2.66 eV along b, 2.31 along a and 0.66 along c, with a root mean square of 2.07. On their own k-mesh, these sums have 0.15 states per eV and atom at the Fermi level.", "The resistivity times λ is 44.3 × 10⁻¹⁶ Ω m² along b, 51.8 along a and 430 along c, with a harmonic mean of 67.8."]}, "run_times": {"this_property": ["r²SCAN+rVV10 single point with band energies, 7 runs (11 atoms, 135 k-points): from 13 s (bands at 48 k-points) to 41 s (bands at 766 k-points) on 16 vCPUs (AMD EPYC), summing to 2.8 min.", "BoltzTraP2, band interpolation and Boltzmann transport, 4 runs (11 atoms, 4 bands): from 3 s (48 irreducible k-points) to 4 s (766 irreducible k-points) on 4 vCPUs (AMD EPYC), summing to 14 s.", "Together these used 46 vCPU-minutes."]}}